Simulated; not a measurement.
{"formula": "TiMnGe", "space_group": "P-62m", "property": "vacancy", "of": {"defect": "Ti vacancy", "charge": 0}, "method": {"name": "r²SCAN supercell, relaxed in a fixed cell", "program": "dft", "known_error": "In 25 pure metals the vacancy's energy was 0.3 eV from the measured one on average and up to 1.1 eV off; no alloy or metallic compound was checked, and of magnetic compounds only two oxides, whose O vacancies were 0.3 and 0.9 eV too high."}, "notes": ["It is in a ferrimagnetic supercell of 72 atoms that repeats every 9.8 Å.", "In the compound the chemical potential of Ti is at most its element's, and wherever it is lower, the vacancy costs less by as much.", "The remaining notes are on the crystal's structure and ground state.", "r²SCAN can give a metal moments that are too large, or that the real one lacks, and can choose the wrong order.", "r²SCAN's large moments on Mn made several metals' volumes over 5% too large in our tests."], "caution": "The crystal's structure or ground state is in some doubt; see the notes after the results.", "structure": {"cell": {"a": 6.623, "c": 3.615}, "sites": [["Ti", "3f", 0.4134, 0, 0], ["Mn", "3g", 0.7464, 0, 0.5], ["Ge", "1a", 0, 0, 0], ["Ge", "2d", "1/3", "2/3", 0.5]], "relaxed_in": "r²SCAN", "starting_structure": "a calculated one from the Materials Project"}, "values": {"formation_energy_with_its_atom_put_in_its_element_eV": 3.28, "the_same_with_no_atom_moved_eV": 3.34, "element_as": "ω-Ti (space group P6/mmm, lower in r²SCAN than its usual form)", "change_of_net_moment_muB": 0.8}, "ground_state": {"method": "r²SCAN", "program": "dft", "energy_above_hull_meV_per_atom": 0, "magnetic_order": "ferrimagnetic"}, "notes_on_the_results": {"notes": ["A magnetic order or a slight distortion makes its Ti atoms unlike, and this is the cheapest that was calculated.", "Relaxing moves the nearest atoms: 5 Ge by 0.06 Å inwards; 6 Mn by under 0.01 Å on average.", "A learned potential (PET-OMat) finds the crystal itself ready to distort, which may be its own error, so DFT started from the undistorted crystal. Other minima weren't looked for, and one may be lower. Also relaxed: another Ti, at the same energy (its largest move is Ge's 0.09 Å); a third Ti, at the same energy (its largest move is Ge's 0.09 Å).", "The remaining notes are on the crystal's structure and ground state.", "The crystal's relaxation moved far from the starting structure.", "The crystal's relaxation began in space group Ima2 with 18 atoms in the primitive cell, and ended within 0.03 Å of the higher symmetry of space group P-62m.", "Learned potentials relaxed some other structures of this formula and put them higher, and DFT didn't calculate them, so one may still be lower."]}, "run_times": {"this_property": ["The learned potential PET-OMat, relaxations of a supercell with a vacancy (71 atoms, 3 defect positions): 68 s on 16 vCPUs (AMD EPYC).", "r²SCAN relaxation in a fixed cell, 4 runs (16 k-points, spin-polarised): from 2.0 min (72 atoms, 4 steps) to 2.6 min (71 atoms, 5 steps) on 16 vCPUs (AMD EPYC), summing to 9.3 min.", "r²SCAN single point, 5 runs (spin-polarised): from 64 s (18 atoms, 576 k-points) to 9.2 min (71 atoms, 144 k-points) on 16 vCPUs (AMD EPYC), summing to 29 min.", "r²SCAN single point (18 atoms, 64 k-points, spin-polarised): 28 s on 4 vCPUs (AMD EPYC).", "Together these used 10 vCPU-hours.", "Its runs, timed or not, include those on the perfect crystal, but not any shared ones behind its element's energy."]}}